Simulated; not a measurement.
{"material": "amorphous SiO₂/largely crystalline HfO₂ with an oxide layer of 75% Ba and 25% La", "family": "dipole layers between amorphous silica and largely crystalline hafnia", "design": {"dopant": "Ba", "codopant": "La", "share": 25}, "added_cations_1e14_per_cm2": {"Ba": 5.44, "La": 1.81}, "method": "Learned potentials made this structure. NEP89 quenched the two films, and PET-MAD relaxed them, and then, with every mass set to 25 u, melted the middle of the stack at 5000 K, held it at 3200 K for 4.5 ps, cooled it to 1400 K in 9 ps and then to 100 K, and relaxed it. r²SCAN at 500 eV (PAW, Γ point, dipole correction) then relaxed it for up to 12 steps, towards 0.12 eV/Å. Atoms tagged 0 stayed where the potentials put them, and those tagged 2 moved as one body. The undoped stacks' and crystalline oxides' values were calculated beforehand in the DFT code, with the same PAW files. A threshold shift is the vacuum step of a blank, which is the same stack with a layer of HfO₂, less this stack's.", "check_against_measurements": "This method missed its check: for six elements, differences between mean shifts were 0.32 V off, where 0.25 was allowed and predicting no change gives 0.44. That supports a large change's direction, and not its size. The other quantities are unchecked. No measured shift was compared for Ba.", "limits": "There is no silicon channel, gate metal or fixed charge, and the layer was put at the interface by hand. The potentials have no explicit long-range electrostatics. PET-MAD's energies favour large dipoles more than r²SCAN's do, so it probably exaggerates differences between layers. The slab's free faces can set its gap. The melt's height is fixed by an assumed volume for each oxide, which the added thickness mostly repeats.", "note": "This is one small glass. Its step scatters from glass to glass by 0.6 to 1.2 V, depending on the layer, so only the mean of many is a prediction. A state's shares are as the DFT code divides it among the atoms, and another division would give other shares.", "zero_of_the_shifts": "The blank only adds HfO₂ to HfO₂, which should shift nothing, yet its vacuum step lies 0.26 ± 0.05 V from that of the stack with no layer, for an unknown cause. So the zero of these shifts is unsure by about that much, and those from the blank were mostly more negative than the measured ones.", "threshold_shift_of_all_cells_V": {"mean": -1.266, "standard_error": 0.076, "cells": 128, "mean_from_the_stack_with_no_layer": -1.001}, "r2SCAN": {"vacuum_step_hafnia_less_silica_eV": -0.04, "slab_gap_eV": 3.898, "highest_filled_state_shares": {"O": 0.96, "Si": 0.0, "Hf": 0.04, "Ba": 0.0, "La": 0.0}, "lowest_empty_state_shares": {"O": 0.56, "Si": 0.1, "Hf": 0.02, "Ba": 0.1, "La": 0.21}, "threshold_shift_V": -1.814, "largest_force_left_eV_per_angstrom": 0.08, "dopants": {"Ba": {"effective_coordination_number": 5.66, "oxygen_bond_angstrom": 2.73, "share_of_its_oxygens_on_Si": 0.46, "share_of_its_oxygens_on_Hf": 0.57}, "La": {"effective_coordination_number": 4.44, "oxygen_bond_angstrom": 2.376, "share_of_its_oxygens_on_Si": 0.3, "share_of_its_oxygens_on_Hf": 0.7}}, "Si_O_Si_bridges": 43, "oxygens_on_one_Si": 10, "O_O_bonds": 0}, "structure_from_the_learned_potentials": {"cell_angstrom": [10.5, 10.5, 30.0], "elements": "O O O O O O O O O O Si O O Si O Si O Si Si Si O O Si O Si Si O O O O O O O O O Si Si Si Si O O O O Si Si Si Si O O O O O O Si O Si Si Si O Si Si O O O Si O O O O O O O Hf O O Hf O O O Hf Hf O Hf O Hf Hf Hf Hf O Hf O O Hf O O O Hf Hf Hf O O O O O O O O O O O O Hf Hf O Hf Hf O O O Hf O O Hf O O O O O Hf O O O O O O Hf O O Hf O O O O Hf O Ba O Ba O Ba O O Ba Ba O La La O Ba O O", "tags": "00000010100110011001011100111000000101111111001101010010101110101011111111121122221111221121212211222221111222121122121111112121212212212211222211111111111111111", "positions_angstrom": [[5.554, 1.892, 6.384], [6.562, 4.452, 5.876], [10.26, 9.547, 7.821], [0.335, 1.472, 8.94], [4.855, 10.169, 7.748], [3.696, 0.195, 5.408], [10.073, 3.955, 11.73], [0.95, 10.071, 5.495], [2.67, 9.096, 13.02], [6.982, 8.707, 7.849], [5.445, 3.518, 6.678], [2.087, 4.249, 15.481], [4.098, 0.712, 11.841], [2.313, 3.588, 6.312], [0.058, 5.784, 8.087], [3.455, 7.508, 9.753], [10.466, 6.183, 13.446], [0.138, 5.9, 6.472], [1.889, 1.726, 8.544], [3.753, 9.614, 11.997], [4.656, 7.613, 8.654], [2.044, 7.208, 9.031], [9.534, 1.234, 14.236], [8.157, 3.913, 9.756], [2.177, 0.62, 5.868], [10.296, 10.442, 9.15], [5.457, 5.484, 12.939], [3.869, 3.48, 11.266], [8.83, 0.35, 9.954], [8.821, 9.131, 5.791], [3.919, 3.954, 6.22], [5.776, 3.847, 8.268], [0.394, 7.495, 6.123], [2.238, 0.575, 7.476], [6.264, 9.827, 5.608], [6.505, 8.897, 11.611], [7.304, 8.705, 6.236], [3.136, 1.964, 11.392], [0.997, 6.013, 9.371], [7.992, 1.501, 14.663], [0.57, 9.63, 10.264], [6.223, 5.542, 10.28], [3.464, 8.913, 10.54], [2.965, 4.815, 11.031], [7.601, 5.665, 6.318], [6.919, 4.729, 9.072], [8.513, 0.712, 11.486], [5.181, 8.952, 12.553], [7.612, 5.646, 7.941], [3.708, 6.276, 10.846], [9.173, 5.46, 5.872], [9.687, 0.762, 12.63], [2.057, 3.175, 7.859], [10.387, 9.056, 6.279], [2.002, 2.12, 12.499], [5.102, 0.3, 6.264], [6.556, 5.852, 11.845], [5.566, 8.991, 8.614], [1.935, 4.73, 9.787], [1.037, 10.16, 15.986], [8.536, 3.692, 11.305], [7.103, 7.134, 5.781], [7.115, 7.404, 11.866], [1.957, 2.213, 5.446], [0.358, 5.345, 12.169], [1.336, 4.87, 5.962], [6.075, 9.306, 10.121], [7.721, 4.752, 12.252], [1.991, 5.01, 12.346], [0.214, 6.309, 10.794], [2.776, 1.622, 9.867], [7.565, 10.016, 12.117], [6.314, 6.082, 17.163], [1.345, 2.476, 21.056], [6.33, 2.52, 18.788], [1.349, 7.192, 23.06], [7.855, 10.11, 20.015], [8.116, 7.266, 20.937], [8.349, 5.826, 24.536], [10.1, 4.527, 24.164], [4.852, 1.943, 23.063], [4.852, 5.824, 24.532], [10.138, 3.446, 20.479], [9.973, 2.038, 19.114], [2.06, 2.554, 14.478], [6.512, 8.474, 20.506], [6.598, 9.776, 24.162], [6.602, 4.53, 24.163], [8.284, 2.97, 20.985], [3.142, 0.024, 20.394], [6.598, 8.303, 22.77], [3.205, 1.603, 19.249], [1.348, 1.941, 23.064], [6.771, 7.763, 18.641], [1.348, 8.632, 24.585], [8.347, 0.574, 24.539], [1.16, 8.221, 19.376], [9.662, 0.056, 19.05], [10.097, 9.778, 24.163], [3.1, 3.053, 22.778], [10.1, 3.053, 22.776], [8.346, 8.633, 24.582], [4.853, 3.383, 24.589], [5.573, 7.44, 15.863], [2.388, 4.508, 19.356], [4.876, 7.337, 20.909], [9.89, 5.013, 19.294], [4.846, 0.574, 24.535], [10.1, 8.303, 22.773], [3.099, 8.304, 22.773], [2.023, 7.017, 18.059], [8.349, 7.191, 23.057], [3.429, 6.236, 19.803], [9.726, 8.251, 18.872], [4.848, 7.192, 23.058], [3.1, 4.527, 24.165], [1.072, 10.125, 20.169], [1.35, 5.822, 24.533], [4.492, 6.179, 18.062], [6.419, 3.692, 20.464], [6.221, 4.347, 16.084], [4.149, 2.618, 14.56], [8.588, 6.536, 19.112], [1.664, 7.053, 20.829], [8.35, 3.384, 24.589], [5.2, 10.086, 20.163], [10.097, 5.774, 22.577], [5.49, 10.291, 17.235], [8.35, 1.941, 23.064], [4.945, 2.221, 21.038], [1.349, 3.381, 24.592], [3.092, 0.525, 22.578], [3.156, 8.895, 19.27], [3.099, 5.776, 22.578], [10.095, 0.525, 22.579], [3.172, 3.178, 20.562], [4.849, 8.632, 24.586], [6.596, 0.526, 22.578], [6.418, 0.548, 18.8], [1.788, 8.735, 15.731], [1.346, 0.573, 24.537], [6.601, 5.775, 22.575], [6.602, 3.054, 22.775], [3.098, 9.779, 24.163], [7.886, 2.228, 11.674], [7.52, 9.353, 15.87], [4.635, 4.674, 20.47], [3.892, 3.352, 17.208], [7.072, 5.055, 19.06], [8.491, 3.102, 17.175], [8.38, 6.306, 17.023], [2.026, 0.931, 15.691], [0.483, 6.144, 16.165], [3.615, 6.826, 13.957], [8.196, 0.519, 17.671], [6.103, 3.264, 14.002], [3.877, 8.547, 17.134], [0.467, 10.15, 17.502], [0.218, 8.747, 12.448], [10.174, 10.346, 14.969], [10.45, 2.49, 14.618]]}, "structure_after_r2SCAN": {"cell_angstrom": [10.5, 10.5, 30.0], "elements": "O O O O O O O O O O Si O O Si O Si O Si Si Si O O Si O Si Si O O O O O O O O O Si Si Si Si O O O O Si Si Si Si O O O O O O Si O Si Si Si O Si Si O O O Si O O O O O O O Hf O O Hf O O O Hf Hf O Hf O Hf Hf Hf Hf O Hf O O Hf O O O Hf Hf Hf O O O O O O O O O O O O Hf Hf O Hf Hf O O O Hf O O Hf O O O O O Hf O O O O O O Hf O O Hf O O O O Hf O Ba O Ba O Ba O O Ba Ba O La La O Ba O O", "tags": "00000010100110011001011100111000000101111111001101010010101110101011111111121122221111221121212211222221111222121122121111112121212212212211222211111111111111111", "positions_angstrom": [[5.554, 1.892, 6.384], [6.562, 4.452, 5.876], [10.26, 9.547, 7.821], [0.335, 1.472, 8.94], [4.855, 10.169, 7.748], [3.696, 0.195, 5.408], [10.015, 3.969, 11.72], [0.95, 10.071, 5.495], [2.692, 9.036, 13.038], [6.982, 8.707, 7.849], [5.445, 3.518, 6.678], [1.939, 4.317, 15.326], [4.032, 0.712, 11.871], [2.313, 3.588, 6.312], [0.058, 5.784, 8.087], [3.448, 7.514, 9.754], [10.412, 6.217, 13.395], [0.138, 5.9, 6.472], [1.889, 1.726, 8.544], [3.758, 9.598, 12.024], [4.656, 7.613, 8.654], [2.039, 7.228, 9.02], [9.338, 1.321, 14.145], [8.166, 3.933, 9.734], [2.177, 0.62, 5.868], [10.296, 10.442, 9.15], [5.375, 5.507, 12.89], [3.822, 3.474, 11.284], [8.805, 0.348, 9.881], [8.821, 9.131, 5.791], [3.919, 3.954, 6.22], [5.776, 3.847, 8.268], [0.394, 7.495, 6.123], [2.238, 0.575, 7.476], [6.264, 9.827, 5.608], [6.505, 8.898, 11.588], [7.304, 8.705, 6.236], [3.078, 1.954, 11.387], [0.996, 6.03, 9.362], [7.782, 1.592, 14.499], [0.559, 9.661, 10.29], [6.185, 5.534, 10.256], [3.472, 8.911, 10.555], [2.929, 4.81, 11.011], [7.601, 5.665, 6.318], [6.919, 4.729, 9.072], [8.484, 0.72, 11.41], [5.213, 9.002, 12.556], [7.612, 5.646, 7.941], [3.672, 6.271, 10.835], [9.173, 5.46, 5.872], [9.634, 0.839, 12.56], [2.057, 3.175, 7.859], [10.387, 9.056, 6.279], [1.88, 2.121, 12.416], [5.102, 0.3, 6.264], [6.501, 5.851, 11.822], [5.566, 8.991, 8.614], [1.922, 4.734, 9.752], [0.748, 10.217, 15.904], [8.485, 3.689, 11.294], [7.103, 7.134, 5.781], [7.082, 7.391, 11.816], [1.957, 2.213, 5.446], [0.298, 5.364, 12.127], [1.336, 4.87, 5.962], [6.066, 9.336, 10.108], [7.65, 4.737, 12.229], [1.923, 5.0, 12.3], [0.182, 6.318, 10.756], [2.799, 1.616, 9.845], [7.601, 9.99, 12.063], [6.029, 6.132, 17.026], [1.059, 2.469, 20.895], [6.047, 2.538, 18.645], [1.061, 7.12, 22.886], [7.561, 10.106, 19.894], [7.834, 7.242, 20.773], [8.06, 5.754, 24.362], [9.811, 4.455, 23.99], [4.563, 1.871, 22.889], [4.563, 5.752, 24.358], [9.867, 3.476, 20.35], [9.677, 2.04, 19.023], [1.866, 2.595, 14.392], [6.217, 8.464, 20.369], [6.309, 9.704, 23.988], [6.314, 4.458, 23.989], [8.002, 3.025, 20.821], [2.854, 0.016, 20.24], [6.309, 8.231, 22.596], [2.909, 1.591, 19.093], [1.06, 1.869, 22.89], [6.49, 7.766, 18.494], [1.06, 8.56, 24.411], [8.059, 0.502, 24.365], [0.864, 8.224, 19.232], [9.367, 0.062, 18.957], [9.809, 9.706, 23.989], [2.812, 2.981, 22.604], [9.811, 2.981, 22.602], [8.058, 8.561, 24.408], [4.564, 3.311, 24.415], [5.311, 7.504, 15.731], [2.074, 4.502, 19.204], [4.582, 7.312, 20.736], [9.585, 4.987, 19.079], [4.557, 0.502, 24.36], [9.811, 8.231, 22.599], [2.811, 8.232, 22.598], [1.73, 7.03, 17.908], [8.06, 7.119, 22.883], [3.125, 6.232, 19.625], [9.435, 8.258, 18.719], [4.56, 7.12, 22.884], [2.812, 4.455, 23.991], [0.783, 10.115, 20.046], [1.062, 5.75, 24.359], [4.188, 6.202, 17.878], [6.127, 3.715, 20.333], [5.93, 4.382, 15.955], [3.933, 2.585, 14.49], [8.302, 6.542, 18.955], [1.364, 7.023, 20.663], [8.062, 3.312, 24.415], [4.905, 10.066, 20.009], [9.808, 5.702, 22.403], [5.193, 10.344, 17.104], [8.061, 1.869, 22.89], [4.659, 2.208, 20.864], [1.06, 3.309, 24.418], [2.803, 0.453, 22.404], [2.851, 8.899, 19.105], [2.811, 5.704, 22.404], [9.806, 0.453, 22.405], [2.877, 3.17, 20.405], [4.56, 8.56, 24.412], [6.308, 0.454, 22.404], [6.129, 0.567, 18.678], [1.448, 8.789, 15.579], [1.058, 0.501, 24.363], [6.312, 5.703, 22.401], [6.314, 2.982, 22.601], [2.809, 9.707, 23.989], [7.817, 2.219, 11.569], [7.22, 9.414, 15.737], [4.336, 4.661, 20.26], [3.679, 3.352, 17.13], [6.779, 5.066, 18.908], [8.205, 3.174, 17.15], [8.089, 6.326, 16.864], [1.752, 0.978, 15.619], [0.199, 6.105, 16.113], [3.438, 6.666, 13.99], [7.9, 0.539, 17.564], [5.899, 3.243, 13.935], [3.575, 8.609, 16.967], [0.185, 10.191, 17.409], [0.225, 8.807, 12.528], [9.892, 10.425, 14.899], [10.255, 2.57, 14.532]]}, "run_times": ["melt and quench of 2 cells with the learned potential PET-MAD, 64 runs (161 atoms): 2,527 to 5,559 s each on 4 vCPUs (AMD EPYC, Intel Xeon).", "r²SCAN relaxation, 128 runs (161 atoms): 138 to 1,475 s each on 16 vCPUs (AMD EPYC, Intel Xeon).", "HSE06 single point, 4 runs (161 atoms): 414 to 770 s each on 16 vCPUs (AMD EPYC, Intel Xeon)."]}